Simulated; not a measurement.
{"material": "amorphous Ge₃₀Te₅₇Se₁₃", "family": "selector and phase-change alloys", "design": {"base": "Te", "second": "Se", "second_percent": 13, "third": "Ge", "third_percent": 30, "fourth": null, "fourth_percent": 0}, "nominal_atomic_percent": {"Ge": 30.0, "Se": 13.0, "Te": 57.0}, "method": "A learned potential (a NEP) cooled 6 melts of about 100 atoms (starting temperature 1200 K) at 0.7 K/ps, under 0.3 GPa, and another, PET-MAD, annealed them. r²SCAN+rVV10 then relaxed each glass's atoms and volume at 0 K. The melts were cooled under a load, which was chosen to bring six trial glasses near their measured densities. So fast a quench leaves more disorder than a real glass has, and the composition may really crystallise or unmix. The cells were relaxed in r²SCAN+rVV10 at one k-point, without spin, first by VASP and then more tightly by our DFT code, which moved a cell's atoms by up to 0.08 Å. The density, the neighbours, the spectrum and HSE06's levels are our DFT code's, of the cells as it left them. The moduli, the formation energy and any dielectric constant are VASP's, of the cells as VASP had left them. A cell counts as relaxed if no force is over 0.15 eV/Å. A learned potential proposes how the ions follow a strain or a field, and directions in which it slides are pinned. That can leave one cell's modulus a fifth too high. The moduli are Voigt's averages, an upper bound. Neighbours are counted within 0.4 Å of the sum of their covalent radii but not across four-membered rings, and their means are over the atoms. The mean bond length averages each kind of bond's median. The formation energy is from the elements' crystals and molecules, whose runs had their own cutoff and k-meshes, with no correction. The electrons' responses are plain r²SCAN's. The spectrum is our DFT code's, of independent electrons on a 2×2×2 mesh, with the empty bands raised by HSE06's shift. Tauc's line is fitted where α is 100,000 to 400,000 per cm. The index is at 1550 nm, from that spectrum alone. The index leaves out the defects' absorption, below the Tauc gap or under 0.25 eV in r²SCAN. A nearly gapless cell's index can be a fifth from the others'. In plain r²SCAN the mean gap of the cells is 0.46 eV at Γ, but 0.32 eV on the spectrum's mesh, so a gap at Γ can overstate a cell's band gap.", "check_against_measurements": {"summary": "Against measurements on chalcogenide films and glasses, this method's mean error, and its root-mean-square error in a change, were: density 3% low and 4% (32 cases, and 1 with no value); Young's modulus 14% low and 20% (32 cases); index 7% high and 11% (18 cases); dielectric constant κ 4% high and 24% (8 cases, and 2 with no value); Tauc gap 22% low and 29% (27 cases). Over amorphous materials of all sorts, they were 1% high and 2% for 50 bond lengths, and 1% high and 13% for 53 coordination numbers. Between like materials the Tauc gap did no better than predicting no change. There were too few cases to judge dielectric constant κ. No formation energy or thermal conductivity was compared. The check didn't have our DFT code's relaxation, spectra and levels, so the errors with those are untested.", "properties": {"density": {"bar": "met", "least_change_taken_as_resolved": "10%"}, "Young's modulus": {"bar": "missed, with an error in a change of 20%, against a bar of 13% and 44% for predicting no change", "least_change_taken_as_resolved": "22%"}, "refractive index": {"bar": "missed, with an error in a change of 11%, against a bar of 3.5% and 22% for predicting no change", "least_change_taken_as_resolved": "13%"}, "mean bond length": {"bar": "missed, with an error in a change of 2.7% among films, against a bar of 2% and 22% for predicting no change", "least_change_taken_as_resolved": "4%"}, "mean coordination number": {"bar": "missed, with an error in a change of 13% (15% among films), against a bar of 10% and 69% for predicting no change", "least_change_taken_as_resolved": "17%"}}, "failed": {"Tauc gap, between like materials": "an error in a change of 29%, against a bar of 9% and 24% for predicting no change"}}, "density_g_per_cm3": {"mean": 5.24, "standard_error": 0.026, "cells": 6}, "youngs_modulus_gpa": null, "refractive_index": {"mean": 4.1, "standard_error": 0.106, "cells": 6}, "static_dielectric_constant": {"mean": 22.675, "standard_error": 1.319, "cells": 2}, "tauc_gap_ev": {"mean": 0.591, "standard_error": 0.064, "cells": 6}, "mean_coordination": {"mean": 2.647, "standard_error": 0.018, "cells": 6}, "mean_bond_length_angstrom": {"mean": 2.62, "standard_error": 0.003, "cells": 6}, "formation_energy_ev_per_atom": {"mean": 0.016, "standard_error": 0.003, "cells": 6}, "reuss_lower_bound_on_youngs_modulus_gpa": null, "neighbours": {"Ge": {"Ge": {"number": 0.133, "median_distance_angstrom": 2.56}, "Se": {"number": 0.867, "median_distance_angstrom": 2.398}, "Te": {"number": 2.728, "median_distance_angstrom": 2.643}}, "Se": {"Ge": {"number": 2.0, "median_distance_angstrom": 2.398}, "Te": {"number": 0.064, "median_distance_angstrom": 2.601}}, "Te": {"Ge": {"number": 1.436, "median_distance_angstrom": 2.643}, "Te": {"number": 0.76, "median_distance_angstrom": 2.808}}}, "spectrum": {"note": "Near and below the gap it includes the defect states that so fast a quench leaves. There one cell's transition can dominate, and so coarse a mesh can exaggerate it. Points that those lowest transitions dominate are left out.", "photon_energy_ev": [0.1, 1.1, 1.6, 2.1, 2.6, 3.1, 3.6], "epsilon_2": [0.0, 5.791, 10.009, 12.123, 12.26, 11.385, 10.87]}, "each_cells_hse06_gap_between_levels_at_gamma_ev": [0.597, 0.661, 0.594, 0.914, 0.756, 0.889], "hse06_shift_of_the_spectrum_ev": 0.321, "each_cells_refractive_index": [4.328, 4.478, 4.038, 3.815, 4.047, 3.906], "notes_on_the_results": {"why_null": "Values of youngs_modulus_gpa and reuss_lower_bound_on_youngs_modulus_gpa that aren't known to be sound are left out.", "remarks": ["Cell 2 gave no response to a field. As VASP had left it, its ε∞ was very uneven or far too large, as a level in the gap can make it, and is left out.", "Cell 3 gave no response to a field. As VASP had left it, its gap in r²SCAN is under 0.25 eV on the spectrum's finer mesh, which is too narrow for a finite field, and its response is left out.", "HSE06's highest filled and lowest empty levels at Γ may be a defect's.", "HSE06's shift is how much further apart it puts the six levels on each side of the gap, on average, than r²SCAN does.", "Tauc's line is fitted to the cells' mean r²SCAN spectrum of independent electrons, raised by HSE06's shift, where α is 100,000 to 400,000 cm⁻¹.", "The cells that have a spectrum have a mean density of 5.240 g/cm³.", "These cells' mean spectrum absorbs at the index's wavelength (α is about 40,000 cm⁻¹), so that figure is the real part."]}, "run_times": ["melt and quench on a learned NEP in LAMMPS, and an anneal on PET-MAD-S 1.6, 6 runs (100 atoms): 653 to 724 s each on 4 vCPUs (Intel Xeon).", "r²SCAN+rVV10 relaxation in our DFT code, 6 runs (100 atoms): 77 to 119 s each on 8 vCPUs (AMD EPYC).", "r²SCAN optical spectrum and HSE06 levels in our DFT code, 6 runs (100 atoms): 121 to 375 s each on 16 vCPUs (AMD EPYC, Intel Xeon)."]}